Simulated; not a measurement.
{"material": "amorphous Pr₀.₇Be₀.₃O₁.₃₅ on InGaAs₂", "family": "amorphous insulators on silicon, germanium and other cubic channels", "design": {"channel": "InGaAs2", "host": "Pr", "guest": "Be", "share": 0.3, "nitrogen": 0}, "what": "one periodic stack of amorphous Pr₀.₇Be₀.₃O₁.₃₅ and InGaAs₂(001), with two interfaces", "formula": "Be18Ga24In24Pr42As40O93", "method": "A stack is periodic, with two abrupt interfaces on InGaAs₂(001), and has no native oxide, interlayer, hydrogen or fixed charge. Both of the channel's faces end in Ga and In. The insulator has just enough extra anions to take the electrons of the faces' cut bonds. The channel is an unstrained, ordered cell of eight atoms, and not a random alloy. The insulator was melted and quenched between the faces by the learned potential PET-MAD, with every mass set to 25 u, under restraints that keep the channel whole, its back bonds free of anions, the anions apart and the film unpolarised. Then r²SCAN relaxed it for up to about eight steps at one k-point, with the channel's inner planes held, and lined up the two sides by the potentials at their atoms. The insulator's edges are medians over 6 cells of the glass alone, which PET-MAD quenched and r²SCAN relaxed. They are from PBE0 with 1/ε∞ of exact exchange, in one snapshot of PET-MAD's zero-point and 300 K vibrations. The channel's edges are HSE06's at r²SCAN's lattice, with the valence edge raised as spin–orbit coupling raises r²SCAN's. The code is our DFT code, but for the channel's lattice and spin–orbit shift and the glass's ε∞, which are VASP's.", "check_against_measurements": {"summary": "This method failed its check, against internal photoemission from one group on 12 channels and photoemission from seven groups on silicon. Between channels, a change in the insulator's conduction edge over the channel's valence edge was 0.68 eV off (root mean square), where 0.5 was allowed and predicting no change gives 0.70. A change of insulator was 0.69 eV off for electrons, against 0.64, and 0.87 for holes, against 0.92. Without silica, both were about twice as far off as predicting no change. Against internal photoemission, the conduction edges of insulators other than silica lay 0.5 eV too low on silicon, on average, and 0.5 eV too high on germanium. Barriers for holes were 0.7 eV too high on average, and Al₂O₃'s and HfO₂'s on silicon 0.9 to 2.3 eV too high. Nine of the alloy channels weren't compared, SiGe among them. The channel's gap, which the barrier for electrons subtracts, is unchecked, as are the density, the permittivity and the bonds.", "properties": {}}, "known_limit": "Where our DFT code holds a lanthanide's 4f shell in the core, it uses pslibrary's PAW files with an added f projector. That projector was set by agreement with VASP, so a repeat in VASP isn't wholly independent.", "caveats": ["The potential feels no long-range field, and it sets where the ions near the interface end up, and so the interface's dipole. Melting eight pairs again in r²SCAN moved their mean barriers by up to 0.7 eV, and the standard errors leave that out.", "A stack has a gap if r²SCAN gives it over 0.3 eV at its one k-point. The others are averaged in, and the mean is unsound if they are the majority.", "The learned potential treated Pr as La. DFT has Pr with its 4f shell in the core, so the edges leave out any 4f levels.", "By our own rule, a cell is partly crystallised if its cations' strongest Bragg peak is over half a perfect crystal's. Glassy ones have 0.15 to 0.4 of it, and some lie between.", "The hybrid's gaps of these glasses can miss those of real films by about 2 eV either way. Silica's is 9.9 eV against a measured 8.9 (Afanas'ev and Stesmans, 2000)."], "this_stack": {"electron_barrier_ev": 2.887, "hole_barrier_ev": 2.068, "r2scan_gap_at_one_k_point_ev": 1.551}, "mean_of_all_stacks": {"electron_barrier_ev": 2.903, "hole_barrier_ev": 2.051, "percent_with_a_gap": 90.0}, "partly_crystallised": false, "strongest_bragg_peak_of_the_cations": 0.145, "mean_atom_of_the_channel_faces": {"bonds_to_insulator_anions": 2.062, "bonds_to_insulator_cations": 0.0, "bonds_along_the_face": 0.0, "share_with_under_four_bonds": 0.062}, "largest_force_left_ev_angstrom": 0.053, "quench_ps": 14.1, "structure_from_learned_potential": {"lattice_angstrom": [[11.782, 0.0, 0.0], [0.0, 11.782, 0.0], [0.0, 0.0, 33.305]], "sites_fractional": [["Ga", 0.9969, 0.9817, 0.4494], ["In", 0.271, 0.2643, 0.4336], ["Ga", 0.0088, 0.4993, 0.4344], ["In", 0.2252, 0.7264, 0.4397], ["Ga", 0.5409, 0.0256, 0.4365], ["In", 0.7686, 0.2437, 0.4499], ["Ga", 0.4837, 0.4735, 0.4408], ["In", 0.7972, 0.7786, 0.4534], ["As", 0.1211, 0.3727, 0.3927], ["As", 0.3971, 0.1234, 0.3951], ["As", 0.1128, 0.8751, 0.3993], ["As", 0.3888, 0.6256, 0.398], ["As", 0.6264, 0.3683, 0.4012], ["As", 0.8992, 0.1239, 0.4034], ["As", 0.6356, 0.8678, 0.4005], ["As", 0.8847, 0.6341, 0.3997], ["Ga", 0.0006, 0.2474, 0.3533], ["In", 0.251, 0.9999, 0.3541], ["Ga", 0.9995, 0.7522, 0.3534], ["In", 0.2548, 0.5048, 0.3517], ["Ga", 0.5074, 0.2544, 0.3532], ["In", 0.7588, 0.0069, 0.3553], ["Ga", 0.505, 0.752, 0.3536], ["In", 0.7488, 0.5022, 0.3554], ["As", 0.1151, 0.125, 0.3095], ["As", 0.385, 0.375, 0.3095], ["As", 0.1151, 0.625, 0.3095], ["As", 0.385, 0.875, 0.3095], ["As", 0.6151, 0.125, 0.3095], ["As", 0.885, 0.375, 0.3095], ["As", 0.6151, 0.625, 0.3095], ["As", 0.885, 0.875, 0.3095], ["Ga", 0.0, 0.0, 0.2653], ["In", 0.25, 0.25, 0.2653], ["Ga", 0.0, 0.5, 0.2653], ["In", 0.25, 0.75, 0.2653], ["Ga", 0.5, 0.0, 0.2653], ["In", 0.75, 0.25, 0.2653], ["Ga", 0.5, 0.5, 0.2653], ["In", 0.75, 0.75, 0.2653], ["As", 0.1151, 0.375, 0.2211], ["As", 0.385, 0.125, 0.2211], ["As", 0.1151, 0.875, 0.2211], ["As", 0.385, 0.625, 0.2211], ["As", 0.6151, 0.375, 0.2211], ["As", 0.885, 0.125, 0.2211], ["As", 0.6151, 0.875, 0.2211], ["As", 0.885, 0.625, 0.2211], ["Ga", 0.0, 0.25, 0.1769], ["In", 0.25, 0.0, 0.1769], ["Ga", 0.0, 0.75, 0.1769], ["In", 0.25, 0.5, 0.1769], ["Ga", 0.5, 0.25, 0.1769], ["In", 0.75, 0.0, 0.1769], ["Ga", 0.5, 0.75, 0.1769], ["In", 0.75, 0.5, 0.1769], ["As", 0.1151, 0.125, 0.1327], ["As", 0.385, 0.375, 0.1327], ["As", 0.1151, 0.625, 0.1327], ["As", 0.385, 0.875, 0.1327], ["As", 0.6151, 0.125, 0.1327], ["As", 0.885, 0.375, 0.1327], ["As", 0.6151, 0.625, 0.1327], ["As", 0.885, 0.875, 0.1327], ["Ga", 0.0014, 0.9992, 0.0891], ["In", 0.2559, 0.2442, 0.0891], ["Ga", 0.0001, 0.4997, 0.0905], ["In", 0.2401, 0.7602, 0.0866], ["Ga", 0.4981, 0.003, 0.0885], ["In", 0.7367, 0.2637, 0.0874], ["Ga", 0.5026, 0.5033, 0.0874], ["In", 0.7469, 0.7517, 0.0899], ["As", 0.1191, 0.3775, 0.0462], ["As", 0.3869, 0.1253, 0.0407], ["As", 0.1097, 0.887, 0.0404], ["As", 0.3934, 0.6495, 0.0423], ["As", 0.5956, 0.3737, 0.0392], ["As", 0.8842, 0.133, 0.0481], ["As", 0.6179, 0.8804, 0.0447], ["As", 0.8784, 0.6186, 0.0465], ["Ga", 0.017, 0.2322, 0.0053], ["In", 0.2489, 0.0211, 0.9913], ["Ga", 0.9652, 0.7664, 0.0063], ["In", 0.2836, 0.4844, 0.0127], ["Ga", 0.4361, 0.2557, 0.9817], ["In", 0.7697, 0.994, 0.0048], ["Ga", 0.5334, 0.755, 0.9939], ["In", 0.7262, 0.5191, 0.0026], ["Pr", 0.5075, 0.0958, 0.9086], ["Be", 0.0935, 0.6562, 0.6476], ["O", 0.2346, 0.1487, 0.6668], ["O", 0.1459, 0.9258, 0.8568], ["O", 0.8918, 0.5166, 0.8733], ["O", 0.6336, 0.9718, 0.8679], ["O", 0.545, 0.5789, 0.77], ["Pr", 0.9926, 0.0558, 0.8513], ["O", 0.0037, 0.4033, 0.6242], ["Pr", 0.7439, 0.4902, 0.5024], ["Pr", 0.5711, 0.4128, 0.6132], ["O", 0.0821, 0.6681, 0.6936], ["Pr", 0.3778, 0.6016, 0.6594], ["O", 0.653, 0.4619, 0.869], ["O", 0.198, 0.8718, 0.5578], ["Be", 0.9696, 0.7089, 0.7248], ["Be", 0.2568, 0.1663, 0.7156], ["O", 0.6835, 0.1638, 0.5936], ["O", 0.7633, 0.4716, 0.9403], ["Pr", 0.8709, 0.2604, 0.5735], ["Pr", 0.0731, 0.5043, 0.5729], ["Be", 0.7218, 0.0345, 0.5978], ["O", 0.6782, 0.1913, 0.8762], ["O", 0.6577, 0.9258, 0.5679], ["O", 0.7107, 0.8386, 0.7076], ["Pr", 0.1267, 0.5242, 0.7494], ["Be", 0.9959, 0.0899, 0.6347], ["O", 0.4876, 0.7977, 0.5464], ["O", 0.1116, 0.4162, 0.5047], ["O", 0.6844, 0.0976, 0.8053], ["O", 0.7351, 0.7507, 0.7984], ["Be", 0.6849, 0.0834, 0.8505], ["Pr", 0.4397, 0.3911, 0.7268], ["Be", 0.9871, 0.3646, 0.5033], ["O", 0.3607, 0.3981, 0.6562], ["Pr", 0.0251, 0.9569, 0.5597], ["O", 0.0027, 0.6762, 0.7727], ["O", 0.7342, 0.2883, 0.5106], ["Pr", 0.6611, 0.644, 0.7172], ["O", 0.5789, 0.2344, 0.7494], ["Pr", 0.6414, 0.692, 0.5752], ["O", 0.0069, 0.3892, 0.7123], ["Pr", 0.8616, 0.8537, 0.6631], ["O", 0.3556, 0.3904, 0.967], ["O", 0.9616, 0.3231, 0.9652], ["Be", 0.6672, 0.1304, 0.759], ["O", 0.5631, 0.4983, 0.6817], ["Pr", 0.3844, 0.7121, 0.7605], ["O", 0.0271, 0.9601, 0.6353], ["O", 0.7158, 0.0525, 0.9491], ["O", 0.6035, 0.6245, 0.9757], ["O", 0.348, 0.154, 0.949], ["O", 0.4585, 0.1711, 0.8427], ["O", 0.034, 0.1519, 0.5958], ["Pr", 0.2728, 0.238, 0.8036], ["Be", 0.8754, 0.702, 0.603], ["O", 0.4575, 0.0232, 0.5616], ["O", 0.547, 0.5527, 0.4819], ["O", 0.1964, 0.6954, 0.8932], ["Pr", 0.89, 0.7158, 0.8354], ["Pr", 0.5848, 0.3014, 0.8217], ["O", 0.7181, 0.989, 0.6431], ["O", 0.9141, 0.4317, 0.5417], ["O", 0.4699, 0.2799, 0.5668], ["Be", 0.7877, 0.9045, 0.5627], ["O", 0.7064, 0.7117, 0.502], ["O", 0.4758, 0.961, 0.4809], ["O", 0.7886, 0.1229, 0.7361], ["O", 0.1882, 0.3263, 0.5869], ["Pr", 0.9886, 0.1929, 0.7327], ["O", 0.7341, 0.6701, 0.8849], ["O", 0.3695, 0.115, 0.7394], ["Pr", 0.1131, 0.8435, 0.7808], ["O", 0.984, 0.1947, 0.8014], ["O", 0.6823, 0.5042, 0.5662], ["Pr", 0.5406, 0.4796, 0.9289], ["Be", 0.7619, 0.5316, 0.8892], ["Pr", 0.5936, 0.153, 0.5308], ["O", 0.3135, 0.5501, 0.7257], ["Pr", 0.2969, 0.9938, 0.5136], ["O", 0.4858, 0.7384, 0.6983], ["O", 0.4108, 0.3754, 0.8012], ["O", 0.5778, 0.0198, 0.7431], ["O", 0.7509, 0.3567, 0.6406], ["Be", 0.5295, 0.9168, 0.558], ["O", 0.0881, 0.0321, 0.4916], ["O", 0.8393, 0.0229, 0.571], ["O", 0.2248, 0.6657, 0.7981], ["O", 0.4351, 0.5908, 0.8849], ["O", 0.2541, 0.8968, 0.9482], ["Pr", 0.5099, 0.7536, 0.4767], ["O", 0.9113, 0.4085, 0.4639], ["Pr", 0.7883, 0.9244, 0.7635], ["Pr", 0.3095, 0.3466, 0.5311], ["O", 0.365, 0.9436, 0.6447], ["O", 0.281, 0.0189, 0.8033], ["O", 0.9411, 0.908, 0.8063], ["Pr", 0.3875, 0.1304, 0.6171], ["O", 0.119, 0.5953, 0.4603], ["O", 0.4759, 0.6005, 0.5996], ["O", 0.8631, 0.8015, 0.5735], ["Pr", 0.0858, 0.8323, 0.9213], ["O", 0.2259, 0.1982, 0.4892], ["Be", 0.1699, 0.5262, 0.4947], ["O", 0.8594, 0.6456, 0.7095], ["Pr", 0.4879, 0.9849, 0.8105], ["O", 0.9304, 0.2135, 0.89], ["Pr", 0.8807, 0.493, 0.6642], ["O", 0.1201, 0.4301, 0.8986], ["O", 0.9082, 0.8626, 0.8868], ["O", 0.2396, 0.1201, 0.5664], ["O", 0.238, 0.2957, 0.7303], ["O", 0.0253, 0.6832, 0.9638], ["O", 0.1489, 0.4173, 0.8102], ["O", 0.902, 0.8943, 0.4797], ["O", 0.769, 0.6808, 0.6299], ["O", 0.1612, 0.0713, 0.7357], ["O", 0.1628, 0.1895, 0.8622], ["O", 0.2827, 0.8847, 0.7392], ["Be", 0.2788, 0.0168, 0.7553], ["Pr", 0.589, 0.6413, 0.8339], ["Pr", 0.2499, 0.5463, 0.8544], ["Pr", 0.1958, 0.9444, 0.6754], ["O", 0.5572, 0.275, 0.9458], ["Pr", 0.9918, 0.3509, 0.8444], ["Pr", 0.1713, 0.3393, 0.6599], ["O", 0.9962, 0.2313, 0.5142], ["O", 0.3141, 0.7769, 0.4901], ["O", 0.6389, 0.1222, 0.4615], ["Pr", 0.7794, 0.2421, 0.9327], ["Be", 0.5006, 0.1304, 0.7258], ["Pr", 0.3746, 0.7959, 0.9003], ["Pr", 0.7325, 0.8545, 0.918], ["Pr", 0.7227, 0.1798, 0.6705], ["O", 0.9279, 0.1506, 0.6664], ["O", 0.9668, 0.8532, 0.723], ["Pr", 0.9765, 0.5068, 0.9389], ["O", 0.1133, 0.136, 0.9773], ["O", 0.3741, 0.3821, 0.4633], ["O", 0.2029, 0.6306, 0.6229], ["Pr", 0.3081, 0.7157, 0.5623], ["O", 0.3707, 0.9745, 0.8731], ["O", 0.9848, 0.6516, 0.6194], ["O", 0.5245, 0.8323, 0.9459], ["Be", 0.1477, 0.2007, 0.5808], ["Pr", 0.1801, 0.2527, 0.9247], ["O", 0.2488, 0.5537, 0.5307], ["Be", 0.0973, 0.1651, 0.4978], ["O", 0.8587, 0.8553, 0.9791], ["Pr", 0.5444, 0.9251, 0.6798], ["Be", 0.2595, 0.9842, 0.8478], ["O", 0.5194, 0.1373, 0.6768], ["O", 0.4585, 0.7889, 0.824]]}, "structure_after_r2scan": {"lattice_angstrom": [[11.782, 0.0, 0.0], [0.0, 11.782, 0.0], [0.0, 0.0, 33.305]], "sites_fractional": [["Ga", 0.994, 0.9793, 0.4504], ["In", 0.2684, 0.2609, 0.4354], ["Ga", 0.007, 0.4973, 0.4361], ["In", 0.2243, 0.722, 0.4407], ["Ga", 0.535, 0.0231, 0.4373], ["In", 0.7626, 0.2383, 0.4503], ["Ga", 0.4804, 0.4711, 0.4401], ["In", 0.7918, 0.774, 0.4528], ["As", 0.1182, 0.3694, 0.3941], ["As", 0.3944, 0.1232, 0.3949], ["As", 0.1115, 0.8719, 0.4001], ["As", 0.3865, 0.624, 0.3974], ["As", 0.6234, 0.3642, 0.4007], ["As", 0.8985, 0.1239, 0.4037], ["As", 0.6303, 0.8653, 0.4003], ["As", 0.885, 0.6323, 0.3997], ["Ga", 0.9986, 0.2463, 0.3535], ["In", 0.249, 0.9977, 0.3549], ["Ga", 0.9991, 0.751, 0.3538], ["In", 0.2515, 0.5013, 0.3526], ["Ga", 0.5058, 0.253, 0.3531], ["In", 0.7576, 0.0053, 0.3564], ["Ga", 0.5032, 0.7509, 0.354], ["In", 0.7477, 0.5004, 0.3562], ["As", 0.1151, 0.125, 0.3095], ["As", 0.385, 0.375, 0.3095], ["As", 0.1151, 0.625, 0.3095], ["As", 0.385, 0.875, 0.3095], ["As", 0.6151, 0.125, 0.3095], ["As", 0.885, 0.375, 0.3095], ["As", 0.6151, 0.625, 0.3095], ["As", 0.885, 0.875, 0.3095], ["Ga", 0.0, 0.0, 0.2653], ["In", 0.25, 0.25, 0.2653], ["Ga", 0.0, 0.5, 0.2653], ["In", 0.25, 0.75, 0.2653], ["Ga", 0.5, 0.0, 0.2653], ["In", 0.75, 0.25, 0.2653], ["Ga", 0.5, 0.5, 0.2653], ["In", 0.75, 0.75, 0.2653], ["As", 0.1151, 0.375, 0.2211], ["As", 0.385, 0.125, 0.2211], ["As", 0.1151, 0.875, 0.2211], ["As", 0.385, 0.625, 0.2211], ["As", 0.6151, 0.375, 0.2211], ["As", 0.885, 0.125, 0.2211], ["As", 0.6151, 0.875, 0.2211], ["As", 0.885, 0.625, 0.2211], ["Ga", 0.0, 0.25, 0.1769], ["In", 0.25, 0.0, 0.1769], ["Ga", 0.0, 0.75, 0.1769], ["In", 0.25, 0.5, 0.1769], ["Ga", 0.5, 0.25, 0.1769], ["In", 0.75, 0.0, 0.1769], ["Ga", 0.5, 0.75, 0.1769], ["In", 0.75, 0.5, 0.1769], ["As", 0.1151, 0.125, 0.1327], ["As", 0.385, 0.375, 0.1327], ["As", 0.1151, 0.625, 0.1327], ["As", 0.385, 0.875, 0.1327], ["As", 0.6151, 0.125, 0.1327], ["As", 0.885, 0.375, 0.1327], ["As", 0.6151, 0.625, 0.1327], ["As", 0.885, 0.875, 0.1327], ["Ga", 0.0014, 0.9978, 0.0885], ["In", 0.2561, 0.2439, 0.0881], ["Ga", 0.9991, 0.5004, 0.0899], ["In", 0.2391, 0.7608, 0.086], ["Ga", 0.4967, 0.0037, 0.0873], ["In", 0.7366, 0.263, 0.0876], ["Ga", 0.5031, 0.5021, 0.0868], ["In", 0.7453, 0.7523, 0.0893], ["As", 0.1164, 0.3762, 0.046], ["As", 0.3825, 0.1232, 0.0385], ["As", 0.1045, 0.8828, 0.0391], ["As", 0.3917, 0.6472, 0.0423], ["As", 0.5931, 0.3679, 0.0394], ["As", 0.8801, 0.1293, 0.049], ["As", 0.613, 0.8776, 0.0438], ["As", 0.8729, 0.615, 0.0462], ["Ga", 0.0082, 0.2337, 0.0062], ["In", 0.2373, 0.0211, 0.989], ["Ga", 0.9572, 0.7602, 0.0045], ["In", 0.2772, 0.4866, 0.0108], ["Ga", 0.4237, 0.2552, 0.9786], ["In", 0.7664, 0.9913, 0.0043], ["Ga", 0.5274, 0.7481, 0.9931], ["In", 0.7228, 0.5119, 0.0011], ["Pr", 0.4967, 0.0932, 0.9081], ["Be", 0.0914, 0.65, 0.6467], ["O", 0.2272, 0.1572, 0.6677], ["O", 0.1329, 0.9222, 0.8547], ["O", 0.8799, 0.51, 0.8696], ["O", 0.6217, 0.9663, 0.8688], ["O", 0.5224, 0.5728, 0.7705], ["Pr", 0.9786, 0.0508, 0.8507], ["O", 0.0252, 0.4229, 0.6332], ["Pr", 0.7396, 0.4873, 0.5037], ["Pr", 0.5647, 0.4177, 0.6161], ["O", 0.0632, 0.6516, 0.6925], ["Pr", 0.3826, 0.6092, 0.6614], ["O", 0.6415, 0.4576, 0.8664], ["O", 0.1934, 0.8585, 0.5577], ["Be", 0.9571, 0.7038, 0.7244], ["Be", 0.2482, 0.1731, 0.7169], ["O", 0.6766, 0.163, 0.5929], ["O", 0.7533, 0.4643, 0.9381], ["Pr", 0.8574, 0.2494, 0.5703], ["Pr", 0.0732, 0.4987, 0.5749], ["Be", 0.7161, 0.0331, 0.5954], ["O", 0.6742, 0.1851, 0.8755], ["O", 0.6569, 0.9317, 0.5622], ["O", 0.7024, 0.8436, 0.7064], ["Pr", 0.1156, 0.5216, 0.7507], ["Be", 0.9845, 0.0918, 0.6367], ["O", 0.4852, 0.7968, 0.5463], ["O", 0.1088, 0.4118, 0.5052], ["O", 0.6689, 0.0875, 0.805], ["O", 0.7122, 0.7452, 0.7937], ["Be", 0.6741, 0.0763, 0.8503], ["Pr", 0.4409, 0.4072, 0.7316], ["Be", 0.9828, 0.3624, 0.5047], ["O", 0.377, 0.4041, 0.6556], ["Pr", 0.0302, 0.9634, 0.5644], ["O", 0.9858, 0.669, 0.7727], ["O", 0.7287, 0.2845, 0.5104], ["Pr", 0.6512, 0.6563, 0.7234], ["O", 0.5608, 0.2355, 0.752], ["Pr", 0.6444, 0.6933, 0.5743], ["O", 0.9842, 0.3893, 0.7191], ["Pr", 0.8535, 0.8466, 0.6624], ["O", 0.3585, 0.3977, 0.9664], ["O", 0.9459, 0.3252, 0.9675], ["Be", 0.65, 0.1287, 0.7591], ["O", 0.5654, 0.5092, 0.6849], ["Pr", 0.3666, 0.7141, 0.7612], ["O", 0.0199, 0.9626, 0.6367], ["O", 0.71, 0.0496, 0.949], ["O", 0.6, 0.6187, 0.9752], ["O", 0.3308, 0.157, 0.947], ["O", 0.4491, 0.1659, 0.844], ["O", 0.0204, 0.1579, 0.5984], ["Pr", 0.2694, 0.2369, 0.8029], ["Be", 0.8839, 0.7092, 0.5982], ["O", 0.4498, 0.0211, 0.5621], ["O", 0.5506, 0.5507, 0.4791], ["O", 0.1888, 0.6897, 0.8918], ["Pr", 0.8677, 0.7157, 0.8326], ["Pr", 0.5763, 0.2965, 0.8234], ["O", 0.7084, 0.9846, 0.64], ["O", 0.9128, 0.4263, 0.5439], ["O", 0.462, 0.2793, 0.5676], ["Be", 0.7899, 0.9126, 0.5578], ["O", 0.7058, 0.7065, 0.5023], ["O", 0.4692, 0.9587, 0.4812], ["O", 0.7696, 0.1251, 0.7357], ["O", 0.1912, 0.318, 0.5894], ["Pr", 0.971, 0.1979, 0.7337], ["O", 0.7212, 0.6655, 0.8826], ["O", 0.3558, 0.1119, 0.7392], ["Pr", 0.0974, 0.835, 0.782], ["O", 0.9498, 0.1898, 0.8027], ["O", 0.6735, 0.504, 0.5659], ["Pr", 0.5344, 0.4776, 0.9282], ["Be", 0.7507, 0.5269, 0.8855], ["Pr", 0.5822, 0.1523, 0.5319], ["O", 0.3006, 0.5526, 0.7245], ["Pr", 0.2912, 0.983, 0.5161], ["O", 0.4754, 0.7479, 0.7019], ["O", 0.4014, 0.3817, 0.8081], ["O", 0.5615, 0.02, 0.7431], ["O", 0.746, 0.3563, 0.6412], ["Be", 0.5268, 0.9175, 0.5561], ["O", 0.0858, 0.0266, 0.4926], ["O", 0.8361, 0.0318, 0.5681], ["O", 0.2091, 0.6593, 0.7986], ["O", 0.4254, 0.5894, 0.8852], ["O", 0.2373, 0.8952, 0.9464], ["Pr", 0.5084, 0.7519, 0.4779], ["O", 0.9067, 0.4117, 0.4657], ["Pr", 0.7779, 0.9299, 0.7617], ["Pr", 0.3033, 0.3443, 0.5318], ["O", 0.3567, 0.9472, 0.6463], ["O", 0.2736, 0.0199, 0.8038], ["O", 0.9233, 0.9026, 0.8062], ["Pr", 0.3779, 0.1301, 0.6178], ["O", 0.1182, 0.5919, 0.4614], ["O", 0.4786, 0.6096, 0.6014], ["O", 0.8675, 0.8131, 0.5707], ["Pr", 0.0749, 0.8223, 0.9181], ["O", 0.2254, 0.1926, 0.4911], ["Be", 0.1673, 0.5218, 0.4961], ["O", 0.8432, 0.6491, 0.7082], ["Pr", 0.4768, 0.9824, 0.8114], ["O", 0.9355, 0.2077, 0.8942], ["Pr", 0.8765, 0.4945, 0.6661], ["O", 0.1123, 0.4234, 0.8983], ["O", 0.8953, 0.8585, 0.8859], ["O", 0.2169, 0.1018, 0.5696], ["O", 0.2417, 0.3039, 0.7313], ["O", 0.0114, 0.676, 0.9616], ["O", 0.1414, 0.4076, 0.8098], ["O", 0.8879, 0.8981, 0.4769], ["O", 0.7789, 0.6843, 0.6254], ["O", 0.1484, 0.0847, 0.7373], ["O", 0.1486, 0.1817, 0.8579], ["O", 0.258, 0.8846, 0.7406], ["Be", 0.2623, 0.0184, 0.7567], ["Pr", 0.5706, 0.636, 0.8339], ["Pr", 0.2441, 0.5364, 0.8537], ["Pr", 0.1858, 0.9578, 0.6777], ["O", 0.5468, 0.2713, 0.9433], ["Pr", 0.9848, 0.3437, 0.8435], ["Pr", 0.1888, 0.3538, 0.6622], ["O", 0.9906, 0.227, 0.5125], ["O", 0.3128, 0.7704, 0.4908], ["O", 0.6308, 0.1217, 0.4619], ["Pr", 0.7717, 0.2369, 0.9326], ["Be", 0.4855, 0.1318, 0.7258], ["Pr", 0.3624, 0.7925, 0.8995], ["Pr", 0.722, 0.8504, 0.918], ["Pr", 0.7145, 0.1762, 0.6685], ["O", 0.913, 0.144, 0.6689], ["O", 0.9597, 0.8486, 0.7231], ["Pr", 0.9633, 0.5017, 0.9353], ["O", 0.0976, 0.1329, 0.9778], ["O", 0.3729, 0.3795, 0.4636], ["O", 0.2087, 0.6261, 0.6251], ["Pr", 0.3095, 0.7073, 0.5637], ["O", 0.3587, 0.9722, 0.8734], ["O", 0.9938, 0.659, 0.6138], ["O", 0.5146, 0.8246, 0.9452], ["Be", 0.1395, 0.1965, 0.5851], ["Pr", 0.1525, 0.2407, 0.9218], ["O", 0.2479, 0.5457, 0.5321], ["Be", 0.0946, 0.1603, 0.4988], ["O", 0.8504, 0.8511, 0.9781], ["Pr", 0.5367, 0.9304, 0.68], ["Be", 0.2474, 0.9845, 0.8478], ["O", 0.5102, 0.1394, 0.6768], ["O", 0.4424, 0.785, 0.8239]]}, "definitions": "The barrier for holes is the channel's valence edge less the insulator's, and that for electrons is the insulator's conduction edge less the channel's. By our own rule, the glass's valence edge passes over one filled level for every 20 anions, which in oxides usually puts it 0.2 to 0.7 eV under the highest, and with nitrogen can put it further. Its conduction edge passes over up to as many empty levels that are spread over fewer than ten atoms.", "run_times": ["r²SCAN and HSE06 on the channel's crystal in our DFT code (8 atoms): 279 s on 16 vCPUs (AMD EPYC).", "melt, quench and vibrations of the glass with PET-MAD, 6 runs (101 atoms): 842 to 1,648 s each on 4 vCPUs (AMD EPYC, Intel Xeon).", "r²SCAN relaxation of the glass in our DFT code, 6 runs (101 atoms): 229 to 1,074 s each on 16 vCPUs (AMD EPYC, Intel Xeon).", "levels of the glass in our DFT code, once with HSE06 and twice with dielectric-dependent PBE0, 6 runs (101 atoms): 242 to 368 s each on 16 vCPUs (Intel Xeon).", "melt and quench of the insulator on the channel with PET-MAD, 10 runs (241 atoms): 451 to 1,499 s each on 16 vCPUs (AMD EPYC, Intel Xeon).", "r²SCAN relaxation of the stack in our DFT code, 10 runs (241 atoms): 397 to 1,358 s each on 16 vCPUs (AMD EPYC, Intel Xeon)."]}